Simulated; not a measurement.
{"formula": "YIrCuGe2", "space_group": "I-4m2", "property": "relaxed structure and formation energy", "method": {"name": "r²SCAN", "program": "dft", "known_error": "On alloys and other crystals with few anions or none in our tests, it missed measured formation enthalpies by 0.05 eV per atom and volumes by 1.5% on average. Its competing phases and elements may have used any of our builds. Put on one zero, their energies agreed within 0.13 meV per atom in nine of ten, but about one magnetic run in fifty ended in another state."}, "notes": ["A learned potential took the relaxation's first steps, and DFT finished it. No distortion of lower symmetry was looked for, except any that an order of spins or orbitals brings, so the crystal may be unstable against one.", "The values with spin–orbit coupling rest on a further run, with no atom moved. All the others leave it out.", "The hull is built from a list of measured and predicted phases of these elements, in the same method. Most of those were relaxed by a learned potential and then loosely by DFT, which in a few left the potential's cell as it was.", "In our tests the cohesive energies of 22 transition metals missed by 0.4 eV per atom on average, and a compound carries its elements' errors in proportion.", "The states at the Fermi level are averaged over about 0.1 eV.", "The formation energy is relative to hcp Y (ferromagnetic in r²SCAN, unlike the real metal; the moments lower that metal by about 40 meV per Y atom), fcc Ir, fcc Cu and diamond Ge.", "Our list of phases has no other structure of this formula, so none was compared."], "values": {"formation_energy_eV_per_atom": -0.612, "energy_above_hull_meV_per_atom": 88, "cohesive_energy_eV_per_atom": 5.19, "band_gap_eV": 0.0, "states_at_fermi_level_per_eV_per_atom": 0.68, "unenhanced_sommerfeld_coefficient_mJ_per_K2_per_mol_of_atoms": 1.61, "density_g_per_cm3": 9.41, "volume_Å3_per_atom": 17.28, "magnetic_order": "none", "formation_energy_with_spin_orbit_eV_per_atom": -0.608, "band_gap_with_spin_orbit_eV": 0.0, "states_at_fermi_level_with_spin_orbit_per_eV_per_atom": 0.62, "dimensions_of_bonding": 3, "is_polar": false, "nearest_neighbours_Å": {"Cu–Ge": 2.44, "Ir–Ge": 2.44, "Y–Ge": 3.16}, "neighbours": {"Y": "8 Ge at 3.16 Å, 4 Ir at 3.28 Å and 4 Cu at 3.28 Å", "Ir": "4 Ge at 2.44 Å, 4 Cu at 2.90 Å and 4 Y at 3.28 Å", "Cu": "4 Ge at 2.44 Å, 4 Ir at 2.90 Å and 4 Y at 3.28 Å", "Ge": "2 Ir at 2.44 Å, 2 Cu at 2.44 Å, 1 Ge at 2.47 Å and 4 Y at 3.16 Å"}, "lowest_mixture_of_other_formulas": [{"formula": "YIrGe2", "space_group": "Immm", "share_of_atoms": 0.8, "formation_energy_eV_per_atom": -0.875, "structure_is_from": "the Materials Project"}, {"formula": "Cu", "share_of_atoms": 0.2}], "energy_above_that_mixture_meV_per_atom": 88}, "structure": {"cell": {"a": 4.106, "c": 10.252}, "sites": [["Y", "2a", 0, 0, 0], ["Ir", "2c", 0, 0.5, 0.25], ["Cu", "2d", 0, 0.5, 0.75], ["Ge", "4e", 0, 0, 0.3793]], "relaxed_in": "r²SCAN", "before_relaxation": {"source": "a calculated one from the Alexandria database", "space_group": "I-4m2", "cell": {"a": 4.139, "c": 10.329}, "sites": [["Y", "2a", 0, 0, 0], ["Ir", "2c", 0, 0.5, 0.25], ["Cu", "2d", 0, 0.5, 0.75], ["Ge", "4e", 0, 0, 0.3797]]}}, "notes_on_the_results": {"notes": ["No lower state came from starting with parallel or opposed spins."]}, "run_times": {"relaxation_and_ground_state": ["The learned potential PET-MAD, first guess at the structure, which DFT may not use (5 atoms): 16 s on 4 vCPUs (AMD EPYC).", "r²SCAN single point, 10 runs: from 8 s (5 atoms, 400 k-points, light settings) to 38 s (10 atoms, 200 k-points, spin-polarised, light settings) on 4 vCPUs (AMD EPYC), summing to 2.6 min.", "r²SCAN single point (10 atoms, 288 k-points, spin-polarised, light settings): 17 s on 16 vCPUs (AMD EPYC).", "r²SCAN relaxation (5 atoms, 512 k-points, 5 steps): 15 s on 4 vCPUs (AMD EPYC).", "r²SCAN single point with band energies (5 atoms, 512 k-points, bands at 210 k-points): 19 s on 4 vCPUs (AMD EPYC).", "r²SCAN single point with density of states (5 atoms, 243 k-points, 1,944-point k-mesh for the density of states): 17 s on 4 vCPUs (AMD EPYC).", "r²SCAN+SOC single point with density of states (5 atoms, 243 k-points, 1,944-point k-mesh for the density of states): 13 s on 16 vCPUs (AMD EPYC).", "Together these used 23 vCPU-minutes."]}}